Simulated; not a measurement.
{"conductor": "Ir (fcc)", "boundary": "Σ9 (221)[1-10] symmetric tilt boundary", "disorientation_deg": 38.9, "guest": "Si", "series": ["The resistance that guests add to the Σ9 (221)[1-10] symmetric tilt boundary of Ir (fcc)", "The resistance that Si adds to conductors' grain boundaries"], "method": "Landauer transmission at zero bias between two semi-infinite perfect crystals, from plane-wave PAW DFT in our DFT code, in r²SCAN, PBEsol, LAK (the meta-GGA of Lebeda, Aschebrock and Kümmel) and PBEsol+SOC (with spin–orbit coupling), all on one structure. The junction's potential comes from a slab of 77 atoms, with about 15 Å or more of each crystal, k-points that span 38 Å or more, a Gaussian smearing of 0.1 eV and no search for lower electronic states. Each crystal's potential comes from a bulk run of its own. The plane waves fade out smoothly around 570 eV in r²SCAN, 330 eV in PBEsol, 570 eV in LAK and 330 eV in PBEsol+SOC. The conductance per area, G, is averaged over the electrons' energies at 300 K, with the atoms at rest, and is summed over 634 inequivalent k-points in r²SCAN, which the program refined. With G₁ and G₂ the perfect crystals' ballistic conductances, the specific resistance is 1/G − (1/G₁ + 1/G₂)/2, a formula that takes the arriving electrons' directions to be randomised. 1 fΩ m² is 10⁻¹⁵ Ω m². Those sizes and methods are of the cell with 4.51 guests per nm². The clean boundary has the same cutoffs, in its own repeat.", "structure_found_by": "The clean boundary is flat, ordered and at 0 K. 1,811 trials on interatomic potentials, ranked by the learned potential PET-MAD, proposed its forms. r²SCAN relaxed the best in a periodic bicrystal, whose boundaries are about 12 Å apart, and this is the lowest that ended soundly, or the simplest that ties with it. It was then set between two perfect crystals at r²SCAN's lattice, which were held at the offset of that bicrystal's grains, and r²SCAN relaxed the 20 Å between them again, in a slab with about 7 Å or more of each. At 1.13 guests per nm², a learned potential proposed the guest's sites, r²SCAN relaxed 6 of them, and the lowest sound one was taken. Each denser cell starts from that site in a smaller repeat, with no new search, so it needn't be the lowest form at its coverage, and whether it would form wasn't calculated. Every cell was relaxed as a bicrystal with guests at one of its two boundaries, whose grains could part and slide, and then between perfect crystals as the clean one was. The guests are an ordered array, and not a random one. The dilute guest had no moment over 0.1 μB, so no cell has spin.", "tests": "On 15 ordered grain boundaries in 11 conductors, 25 Å of each crystal in the slab changed the resistance by at most 0.5%. Relaxing a region about 10 Å thicker around each of those boundaries changed its resistance by at most 2%. As a second code, SIESTA with TBtrans repeated 200 of our smaller ordered boundaries in PBEsol, on the same structures and by the same formula. Of those, 95 had a guest, and 183 were drawn at random. It gave no result on 2 more. Our DFT code's whole resistance differed from SIESTA's by a median 1.3%, and by at most 20%. In seven null tests, in which the guest was the host's own atom in a shaken supercell, the resistance came within 1.5% of the clean boundary's, and our margin for a real change is twice that. Without the refined run, what the guests add in the main method moved by a median 0.2% of the clean boundary's resistance, and by at most 3%, in 51 cells of 19 cases. A null test at copper's coherent twin was then 3.6% off, so without that run the margin is 7% at a boundary that reflects under a tenth.", "lab_check": "We found no usable measurement of what a known amount of an impurity adds to a boundary's resistance. On elemental metals' clean boundaries this method missed its lab check, as in earlier studies, since real polycrystals resisted up to several times as much.", "the_dilute_site": {"about": "In r²SCAN, PBEsol and RPBE, on r²SCAN's structures, scaled to each method's lattice, at a fixed length and at 0 K. A negative energy favours the boundary over the guest's lowest site in the bulk. In 20 tests, twice the area moved such an energy by about 0.04 eV on average (3 to 6% of the mean size), and by 0.2 eV at most. The lab check above isn't of these energies.", "sort": "an added atom", "distance_from_the_boundary's_plane_A": 0.47, "segregation_energy_eV": {"r²SCAN": -0.71, "PBEsol": -0.59, "RPBE": -0.67}}, "by_coverage": [{"guests_per_nm2": 1.13, "guests'_spacing_along_their_rows_and_between_those_A": [9.8, 9.0], "doubts": ["Some of these results are doubtful; see the notes after them."], "results": {"r²SCAN": {"specific_resistance_fOhm_m2": 0.671, "conductance_per_fOhm_m2": 0.8463, "perfect_crystal's_ballistic_conductance_per_fOhm_m2": 1.96, "percent_of_channels_reflected": 56.8, "program's_estimate_of_the_k_sum's_error_in_the_conductance_percent": 0.9}, "PBEsol": {"specific_resistance_fOhm_m2": 0.649, "conductance_per_fOhm_m2": 0.8657, "perfect_crystal's_ballistic_conductance_per_fOhm_m2": 1.98, "percent_of_channels_reflected": 56.2, "program's_estimate_of_the_k_sum's_error_in_the_conductance_percent": 0.9}, "LAK": {"specific_resistance_fOhm_m2": 0.71, "conductance_per_fOhm_m2": 0.8135, "perfect_crystal's_ballistic_conductance_per_fOhm_m2": 1.93, "percent_of_channels_reflected": 57.8, "program's_estimate_of_the_k_sum's_error_in_the_conductance_percent": 0.8}, "PBEsol+SOC": {"specific_resistance_fOhm_m2": 0.702, "conductance_per_fOhm_m2": 0.8091, "perfect_crystal's_ballistic_conductance_per_fOhm_m2": 1.87, "percent_of_channels_reflected": 56.8, "program's_estimate_of_the_k_sum's_error_in_the_conductance_percent": 1.0}}, "clean_boundary's_specific_resistance_fOhm_m2": {"r²SCAN": 0.634, "PBEsol": 0.61, "LAK": 0.674, "PBEsol+SOC": 0.672}, "added_resistance_fOhm_m2": {"r²SCAN": 0.037, "PBEsol": 0.039, "LAK": 0.036, "PBEsol+SOC": 0.031}, "added_as_percent_of_the_clean": {"r²SCAN": 6, "PBEsol": 6, "LAK": 5, "PBEsol+SOC": 5}, "agreement": "All 4 methods with a value have it raise the resistance, by 5% to 6%.", "in_r²SCAN": {"guest's_neighbours_within_1.25_times_its_shortest_bonds_A": {"Ir": [2.24, 2.31, 2.31, 2.37, 2.48, 2.48, 2.56, 2.56]}, "widening_over_the_clean_boundary_A": 0.12, "grains'_slide_from_the_start_A": 0.02, "largest_change_in_a_distance_under_3.5_A_from_the_start_A": 0.04, "guest's_Bader_charge_e": 1.92}, "notes_on_the_results": {"doubts": ["In r²SCAN and PBEsol and LAK and PBEsol+SOC this cell or the clean one lacks the second, refined self-consistent run, so their difference is less sure."]}}, {"guests_per_nm2": 2.25, "guests'_spacing_along_their_rows_and_between_those_A": [5.4, 8.2], "doubts": ["Some of these results are doubtful; see the notes after them."], "results": {"r²SCAN": {"specific_resistance_fOhm_m2": 0.716, "conductance_per_fOhm_m2": 0.8155, "perfect_crystal's_ballistic_conductance_per_fOhm_m2": 1.96, "percent_of_channels_reflected": 58.4, "program's_estimate_of_the_k_sum's_error_in_the_conductance_percent": 0.9}, "PBEsol": {"specific_resistance_fOhm_m2": 0.689, "conductance_per_fOhm_m2": 0.8372, "perfect_crystal's_ballistic_conductance_per_fOhm_m2": 1.98, "percent_of_channels_reflected": 57.7, "program's_estimate_of_the_k_sum's_error_in_the_conductance_percent": 0.9}, "LAK": {"specific_resistance_fOhm_m2": 0.758, "conductance_per_fOhm_m2": 0.783, "perfect_crystal's_ballistic_conductance_per_fOhm_m2": 1.93, "percent_of_channels_reflected": 59.4, "program's_estimate_of_the_k_sum's_error_in_the_conductance_percent": 0.9}, "PBEsol+SOC": {"specific_resistance_fOhm_m2": 0.734, "conductance_per_fOhm_m2": 0.7892, "perfect_crystal's_ballistic_conductance_per_fOhm_m2": 1.87, "percent_of_channels_reflected": 57.9, "program's_estimate_of_the_k_sum's_error_in_the_conductance_percent": 0.8}}, "clean_boundary's_specific_resistance_fOhm_m2": {"r²SCAN": 0.634, "PBEsol": 0.61, "LAK": 0.674, "PBEsol+SOC": 0.672}, "added_resistance_fOhm_m2": {"r²SCAN": 0.082, "PBEsol": 0.078, "LAK": 0.084, "PBEsol+SOC": 0.062}, "added_as_percent_of_the_clean": {"r²SCAN": 13, "PBEsol": 13, "LAK": 12, "PBEsol+SOC": 9}, "agreement": "All 4 methods with a value have it raise the resistance, by 9% to 13%.", "in_r²SCAN": {"guest's_neighbours_within_1.25_times_its_shortest_bonds_A": {"Ir": [2.26, 2.32, 2.32, 2.4, 2.48, 2.48, 2.56, 2.56]}, "widening_over_the_clean_boundary_A": 0.23, "grains'_slide_from_the_start_A": 0.06, "largest_change_in_a_distance_under_3.5_A_from_the_start_A": 0.21, "guest's_Bader_charge_e": 1.86}, "notes_on_the_results": {"doubts": ["In r²SCAN and PBEsol and LAK and PBEsol+SOC this cell or the clean one lacks the second, refined self-consistent run, so their difference is less sure."]}}, {"guests_per_nm2": 4.51, "guests'_spacing_along_their_rows_and_between_those_A": [2.7, 8.2], "doubts": ["Some of these results are doubtful; see the notes after them."], "results": {"r²SCAN": {"specific_resistance_fOhm_m2": 0.7, "conductance_per_fOhm_m2": 0.8257, "perfect_crystal's_ballistic_conductance_per_fOhm_m2": 1.96, "percent_of_channels_reflected": 57.8, "program's_estimate_of_the_k_sum's_error_in_the_conductance_percent": 0.9}, "PBEsol": {"specific_resistance_fOhm_m2": 0.674, "conductance_per_fOhm_m2": 0.8462, "perfect_crystal's_ballistic_conductance_per_fOhm_m2": 1.97, "percent_of_channels_reflected": 57.1, "program's_estimate_of_the_k_sum's_error_in_the_conductance_percent": 0.8}, "LAK": {"specific_resistance_fOhm_m2": 0.739, "conductance_per_fOhm_m2": 0.7943, "perfect_crystal's_ballistic_conductance_per_fOhm_m2": 1.92, "percent_of_channels_reflected": 58.7, "program's_estimate_of_the_k_sum's_error_in_the_conductance_percent": 0.8}, "PBEsol+SOC": {"specific_resistance_fOhm_m2": 0.724, "conductance_per_fOhm_m2": 0.7951, "perfect_crystal's_ballistic_conductance_per_fOhm_m2": 1.87, "percent_of_channels_reflected": 57.5, "program's_estimate_of_the_k_sum's_error_in_the_conductance_percent": 0.9}}, "clean_boundary's_specific_resistance_fOhm_m2": {"r²SCAN": 0.634, "PBEsol": 0.61, "LAK": 0.674, "PBEsol+SOC": 0.672}, "added_resistance_fOhm_m2": {"r²SCAN": 0.065, "PBEsol": 0.064, "LAK": 0.065, "PBEsol+SOC": 0.052}, "added_as_percent_of_the_clean": {"r²SCAN": 10, "PBEsol": 11, "LAK": 10, "PBEsol+SOC": 8}, "agreement": "All 4 methods with a value have it raise the resistance, by 8% to 11%.", "in_r²SCAN": {"guest's_neighbours_within_1.25_times_its_shortest_bonds_A": {"Ir": [2.3, 2.36, 2.36, 2.44, 2.48, 2.48, 2.6, 2.6], "Si": [2.72, 2.72]}, "widening_over_the_clean_boundary_A": 0.42, "grains'_slide_from_the_start_A": 0.09, "largest_change_in_a_distance_under_3.5_A_from_the_start_A": 0.33, "guest's_Bader_charge_e": 1.78}, "notes_on_the_results": {"doubts": ["In r²SCAN and PBEsol and LAK and PBEsol+SOC this cell or the clean one lacks the second, refined self-consistent run, so their difference is less sure."]}}], "the_boundary": {"about": "In r²SCAN, for the clean boundary in the periodic bicrystal. A bond joins atoms within 3.28 Å. An atom is disturbed if its neighbours lie, as a root mean square, over a tenth of the shortest bond from their places in either grain.", "lattice_constants_A": [3.845, 3.845, 3.845], "energy_J_m2": 1.286, "excess_volume_A3_per_A2": 0.3, "repeat's_area_A2": 22.2, "the_boundary's_plane_is": "a glide plane", "disturbed_atoms_per_nm2": 36.1, "net_bonds_missing_per_nm2": 27.1, "shortest_distances_A": {"bicrystal": {"Ir–Ir": 2.56}, "bulk": {"Ir–Ir": 2.72}}}, "structure_at_4.51_guests_per_nm2": {"guest's_place_among_the_atoms_between_counted_from_0": 14, "repeat_in_the_plane_A": [[2.7188, 0.0, 0.0], [0.0, 8.1564, 0.0]], "lower_crystal": {"fills_the_heights_below_A": 2.709, "vectors_A": [[-2.7188, 0.0, 0.0], [0.0, -8.1564, 0.0], [1.3594, 2.2657, 0.6408]], "atoms_A": [["Ir", 0.68, 2.028, 6.233]]}, "atoms_between_A": [["Ir", 2.039, 7.011, 3.028], ["Ir", 0.68, 1.125, 3.667], ["Ir", 2.039, 3.384, 4.31], ["Ir", 0.68, 5.646, 4.946], ["Ir", 2.039, 7.931, 5.587], ["Ir", 0.68, 2.029, 6.257], ["Ir", 2.039, 4.296, 6.88], ["Ir", 0.68, 6.554, 7.462], ["Ir", 2.039, 0.659, 8.173], ["Ir", 0.68, 2.942, 8.788], ["Ir", 2.039, 5.212, 9.434], ["Ir", 0.68, 7.431, 10.052], ["Ir", 2.039, 1.647, 10.834], ["Ir", 0.68, 3.909, 11.332], ["Si", 0.679, 0.082, 12.203], ["Ir", 2.039, 6.026, 12.211], ["Ir", 0.679, 2.258, 13.304], ["Ir", 2.039, 8.001, 14.119], ["Ir", 0.679, 5.705, 14.597], ["Ir", 2.038, 3.462, 15.246], ["Ir", 0.679, 1.234, 15.965], ["Ir", 2.038, 7.07, 16.618], ["Ir", 0.679, 4.835, 17.185], ["Ir", 2.038, 2.584, 17.852], ["Ir", 0.679, 0.291, 18.495], ["Ir", 2.038, 6.186, 19.144], ["Ir", 0.679, 3.935, 19.785], ["Ir", 2.038, 1.669, 20.398], ["Ir", 0.679, 7.555, 21.059], ["Ir", 2.038, 5.29, 21.702], ["Ir", 0.679, 3.016, 22.339]], "upper_crystal": {"fills_the_heights_above_A": 22.659, "vectors_A": [[2.7188, 0.0, 0.0], [0.0, 8.1564, 0.0], [-1.3594, -2.2657, 0.6408]], "atoms_A": [["Ir", 2.038, 6.192, 19.134]]}}, "run_times": ["r²SCAN relaxation between two leads, in our DFT code (52 atoms): 10 s on one H200.", "r²SCAN relaxation of a bicrystal and its third vector, in our DFT code, 4 runs (76 to 153 atoms): 44 to 366 s each on 32 vCPUs (AMD EPYC, AMD EPYC 9755, Intel Xeon).", "r²SCAN relaxation between two leads, in our DFT code, 3 runs (53 to 201 atoms): 213 to 1,156 s each on 32 vCPUs (AMD EPYC 9755, Intel Xeon).", "r²SCAN transmission in our DFT code, 2 runs (76 to 297 atoms): 50 to 601 s each on one H100.", "PBEsol transmission in our DFT code (297 atoms): 435 s on one H100.", "LAK transmission in our DFT code, 2 runs (76 to 297 atoms): 53 to 556 s each on one H100.", "PBEsol+SOC transmission in our DFT code, 4 runs (76 to 297 atoms): 120 to 2,554 s each on one H100.", "PBEsol transmission in our DFT code, 3 runs (76 to 153 atoms): 390 to 1,845 s each on 32 vCPUs (AMD EPYC, AMD EPYC 9755).", "r²SCAN transmission in our DFT code, 2 runs (77 to 153 atoms): 1,287 to 3,605 s each on 32 vCPUs (AMD EPYC, Intel Xeon).", "LAK transmission in our DFT code, 2 runs (77 to 153 atoms): 2,658 to 3,637 s each on 32 vCPUs (Intel Xeon).", "r²SCAN relaxation of a bicrystal and its third vector, in our DFT code, 2 runs (38 to 39 atoms): 33 to 207 s each on 16 vCPUs (AMD EPYC 9755, Intel Xeon)."]}